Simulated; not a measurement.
{"formula": "Pr2Co14Al3", "space_group": "R-3m", "property": "orbital make-up of the electronic states", "method": {"name": "r²SCAN, with Löwdin's projections of the states", "program": "our DFT code", "known_error": "In our tests on 61 crystals, our DFT code and VASP agreed within 0.05 eV on a centre and 1 point on a share nine times in ten, but another choice of orbitals often changes a share by 10 to 60% of itself, and typically moves a centre by 0.1 eV, or by 0.3 for an early metal's d and 0.7 for a metal's p."}, "notes": ["Our DFT code projects the states on free atoms' orbitals, made orthogonal by Löwdin's method, and our own script averages over energy, so counts and shares are approximate.", "A shell's centre is the mean energy of the middle 80% of its filled states, over all its element's atoms, and its marks are the means around their 10% and 90% points. Its count includes its share of the bonds, so a formally empty shell has one too.", "Energies are from the Fermi level, and states are counted down to −12 eV, or −17 for Pr 5d and Al 3p. A shell may have gaps between its marks, so its centre is a mean and needn't be a level. Weight in a distant band can pull a mark far out, and the centre too.", "Densities of states are of both spins, and are converged to about 5%, except beside narrow peaks and in dips. Those at the Fermi level are averaged over about 0.1 eV, so beside a steep edge they take in its tail.", "The rest of the states lies in shells that aren't named, such as most elements' outer s, or in no orbital, as between the atoms. Most metals' empty p shells aren't projected on, so their neighbours' counts and shares take in part of that weight.", "The d shell of Pr is wide enough to take in part of the neighbours' states, so its weight in the filled states and at the Fermi level can be too high.", "The remaining notes are on the crystal's structure and ground state.", "Pr is calculated as trivalent, with its 4f electrons held in the core, so their moment and levels are left out. Its PAW file is pslibrary's, regenerated with an added f projector that was set by agreement with VASP.", "r²SCAN puts the magnetic metals Cr, Fe and Co too low in energy beside many of their compounds, so one that has been made can seem unstable, most of all where that element is among its competing phases.", "r²SCAN can give a metal moments that are too large, or that the real one lacks, and can choose the wrong order."], "values": {"filled_shells": {"Pr 5d": {"electrons_per_atom": 2.6, "centre_eV": -2.6, "lower_mark_eV": -5.4, "upper_mark_eV": -0.5}, "Co 3d": {"electrons_per_atom": 7.8, "centre_eV": -2.66, "lower_mark_eV": -4.4, "upper_mark_eV": -0.9}, "Al 3p": {"electrons_per_atom": 2.6, "centre_eV": -3.74, "lower_mark_eV": -6.3, "upper_mark_eV": -0.9}}, "states_at_the_fermi_level_per_eV_per_atom": 0.98, "mean_states_per_eV_per_atom_in_ranges_from_the_fermi_level": {"−1.5 to 0 eV": 0.87, "−0.3 to 0 eV": 0.76, "0 to 0.3 eV": 1.24, "0 to 1.5 eV": 1.0}, "shares_at_the_fermi_level_percent": {"Co 3d": 78, "Pr 5d": 8, "Al 3p": 5, "the rest": 9}, "states_at_the_fermi_level_per_eV_per_atom_of_its_element": {"Pr 5d": 0.72, "Co 3d": 1.03, "Al 3p": 0.32}}, "structure": {"cell": {"a": 8.445, "c": 12.486}, "sites": [["Pr", "6c", 0, 0, 0.3395], ["Co", "6c", 0, 0, 0.0892], ["Co", "18f", 0.2878, 0, 0], ["Co", "18h", 0.164, 0.836, 0.4971], ["Al", "9d", 0.5, 0, 0.5]], "relaxed_in": "r²SCAN", "starting_structure": "a calculated one from the Materials Project"}, "ground_state": {"method": "r²SCAN", "program": "our DFT code", "energy_above_hull_meV_per_atom": 123, "magnetic_order_without_4f_moments": "ferromagnetic"}, "notes_on_the_results": {"notes": ["Within 1.5 eV of the Fermi level the density of states, per eV and atom and averaged over about 0.1 eV, is highest (1.31) at +0.30 eV. Within 1.5 eV of the Fermi level it is lowest (0.48) at the upper end of that range."]}, "run_times": {"this_property": ["Our DFT code, r²SCAN single point with density of states (19 atoms, 6×6×6 k-mesh, 11×11×11 k-mesh for the density of states, spin-polarised): 2.0 min on 16 vCPUs (AMD EPYC)."]}}